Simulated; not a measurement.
{"formula": "LiPaSb2S6", "space_group": "R3", "property": "electric field gradients and quadrupole couplings", "method": {"name": "r²SCAN+rVV10", "program": "dft", "known_error": "In our tests on 74 crystals, 83 quadrupole couplings of various elements lay typically 10% from the measured ones, and within 25% four times in five, though small ones can be far off."}, "notes": ["The gradients are for atoms at rest. Vzz is the tensor's principal value of largest size. A coupling is the size of eQVzz/h, for the isotope's tabulated quadrupole moment Q (Stone, IAEA, INDC(NDS)-0833, 2021). A site's number counts its element's sites in the structure's order. The gradients are calculated with harder PAW data than usual, which can change the gradients at elements other than Pa by about a tenth.", "Spin–orbit coupling is left out, which can move the gradients at and beside Pa and Sb. In our tests it moved some heavy elements' by next to nothing, and Bi's in Bi₂Se₃ by over half.", "The remaining notes are on the crystal's structure and ground state.", "Few compounds of Pa have been made, so a missing competing phase is likelier than usual.", "The gap in r²SCAN+rVV10 is typically 20 to 30% too narrow, by our tests.", "With spin–orbit coupling a gap in r²SCAN+rVV10 is usually too narrow, so it needn't be nearer the real one than the gap without."], "values": {"sites": {"Li": {"Vzz_1e21_V_per_m2": 0.048, "asymmetry": 0.0, "isotope": "7Li", "quadrupole_coupling_size_MHz": 0.047, "highest_NQR_line_MHz": 0.023}, "Pa": {"Vzz_1e21_V_per_m2": 7.86, "asymmetry": 0.0, "Vzz_axis": "along c"}, "Sb1": {"Vzz_1e21_V_per_m2": -16.3, "asymmetry": 0.0, "isotope": "121Sb", "quadrupole_coupling_size_MHz": 214, "highest_NQR_line_MHz": 64.1}, "Sb2": {"Vzz_1e21_V_per_m2": -12.9, "asymmetry": 0.0, "isotope": "121Sb", "quadrupole_coupling_size_MHz": 169, "highest_NQR_line_MHz": 50.7}, "S1": {"Vzz_1e21_V_per_m2": 12.0, "asymmetry": 0.09, "isotope": "33S", "quadrupole_coupling_size_MHz": 20.1, "highest_NQR_line_MHz": 10.1}, "S2": {"Vzz_1e21_V_per_m2": 9.83, "asymmetry": 0.32, "isotope": "33S", "quadrupole_coupling_size_MHz": 16.5, "highest_NQR_line_MHz": 8.39}}}, "structure": {"cell": {"a": 6.932, "c": 18.166}, "sites": [["Li", "3a", 0, 0, 0], ["Pa", "3a", 0, 0, 0.4886], ["Sb", "3a", 0, 0, 0.3044], ["Sb", "3a", 0, 0, 0.8101], ["S", "9b", 0.0583, 0.6957, 0.0589], ["S", "9b", 0.0634, 0.3535, 0.5623]], "relaxed_in": "r²SCAN+rVV10", "starting_structure": "a calculated one from the Alexandria database"}, "ground_state": {"method": "r²SCAN+rVV10", "program": "dft", "energy_above_hull_meV_per_atom": 71, "magnetic_order": "none"}, "run_times": {"this_property": ["r²SCAN+rVV10 single point with electric field gradients (10 atoms, 162 k-points, 800 eV cutoff): 3.5 min on 4 vCPUs (Intel Xeon)."]}}